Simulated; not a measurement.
{"formula": "Mg2NbN3", "space_group": "C2/c", "property": "band gap", "method": {"name": "HSE06, without phonons or spin–orbit coupling, but for the values that name the coupling", "program": "dft", "known_error": "In our tests on 150 semiconductors to which it gave 1 to 4 eV, HSE06 missed the measured gap by 0.3 eV on average, and was up to about 1 eV too narrow in ionic ones."}, "notes": ["HSE06's band edges were sought on its k-mesh, at points where the ground state's bands lie at or near their edges, and where its own levels pointed to a narrower gap. So a place that symmetry doesn't fix is usually taken from those bands, and is only rough.", "Coordinates of k are in the reciprocal axes of the conventional cell."], "values": {"band_gap_eV": 2.31, "gap_type": "indirect", "valence_top_at": "Γ", "conduction_bottom_at": "near k = (0.58, 0, −0.29)", "least_direct_gap_eV": 3.02, "least_direct_gap_at": "near k = (0.32, 0, −0.19)", "band_gap_with_spin_orbit_eV": 2.31}, "structure": {"cell": {"a": 9.485, "b": 6.153, "c": 5.7, "beta": 117.83}, "sites": [["Mg", "8f", 0.1649, 0.0806, 0.0772], ["Nb", "4e", 0, 0.4106, 0.25], ["N", "4e", 0, 0.0995, 0.25], ["N", "8f", 0.1563, 0.4303, 0.0736]], "relaxed_in": "r²SCAN", "starting_structure": "a calculated one from the Materials Project"}, "ground_state": {"method": "r²SCAN", "program": "dft", "energy_above_hull_meV_per_atom": 0, "band_gap_eV": 1.67, "magnetic_order": "none"}, "notes_on_the_results": {"notes": ["Spin–orbit coupling doesn't change the gap in r²SCAN on this structure, and so is taken not to change HSE06's."]}, "run_times": {"this_property": ["HSE06 single point with band energies (12 atoms, 60 k-points, bands at 5 k-points): 13 s on 16 vCPUs (AMD EPYC).", "r²SCAN+SOC single point with band energies (12 atoms, 60 k-points, with a search for the band edges over many further k-points): 11 s on 16 vCPUs (AMD EPYC).", "Together these used 6.4 vCPU-minutes.", "Of these, the runs added for a study of the band edges with spin–orbit coupling (methods run: r²SCAN+SOC) used 2.9 vCPU-minutes.", "A calculation may also rest on runs that weren't added for it."]}}